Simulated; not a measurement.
{"formula": "CuNb2Te4", "space_group": "C2/m", "property": "Bader charges", "method": {"name": "r²SCAN, with Bader's analysis of the density", "program": "our DFT code", "known_error": "In our tests on over 100 crystals, our DFT code's and VASP's mean charges of an element differed by 0.01 e in the median, and by about 0.3 e at most, in perchlorates, where our DFT code's match a calculation with all the electrons."}, "notes": ["A Bader charge is not an oxidation state: in a salt it's usually smaller, and in an alloy it also counts how the atoms share the space.", "Our own script averages the atoms' charges, and gives any maximum of the density on a bond between two like atoms of a non-metal or metalloid to those atoms.", "Electrons between the atoms, as in an electride, count as an atom's unless the density has a maximum there.", "The values leave out spin–orbit coupling."], "structure": {"cell": {"a": 14.921, "b": 3.706, "c": 6.759, "beta": 116.43}, "sites": [["Cu", "2a", 0, 0, 0], ["Nb", "4i", 0.2553, 0, 0.1877], ["Te", "4i", 0.0988, 0, 0.7633], ["Te", "4i", 0.3582, 0, 0.6853]], "relaxed_in": "r²SCAN", "starting_structure": "a calculated one from the Alexandria database"}, "values": {"mean_charges_e": {"Cu": 0.33, "Nb": 1.06, "Te": -0.61}, "mean_basin_volumes_Å3": {"Cu": 13.9, "Nb": 16.0, "Te": 30.4}}, "ground_state": {"method": "r²SCAN", "program": "our DFT code", "energy_above_hull_meV_per_atom": 77, "magnetic_order": "none"}, "notes_on_the_results": {"notes": ["The remaining notes are on the crystal's structure and ground state.", "Another structure of this formula, one from the Materials Project in space group Pm, lies 43 meV per atom below the crystal."]}, "run_times": {"this_property": ["Our DFT code, r²SCAN single point with Bader charges (7 atoms, 512 k-points): 61 s on 4 vCPUs (Intel Xeon)."]}}